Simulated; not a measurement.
{"formula": "SrY5", "space_group": "Cm", "property": "altermagnetism and spin splitting", "method": {"name": "r²SCAN", "program": "dft", "known_error": "Its classing of a given order agreed with a second analysis for all 137 antiferromagnets in our tests, so it is as sure as the calculated order and structure."}, "notes": ["The remaining notes are on the crystal's structure and ground state.", "r²SCAN can give a metal moments that are too large, or that the real one lacks, and can choose the wrong order."], "values": {"is_altermagnet": false, "largest_spin_moment_within_a_sphere_μB": 0.35}, "structure": {"cell": {"a": 13.62, "b": 3.714, "c": 8.795, "beta": 104.27}, "sites": [["Sr", "2a", 0, 0, 0], ["Y", "2a", 0.0568, 0, 0.6035], ["Y", "2a", 0.3262, 0, 0.6579], ["Y", "2a", 0.3825, 0, 0.2889], ["Y", "2a", 0.6688, 0, 0.341], ["Y", "2a", 0.7272, 0, 0.9383]], "relaxed_in": "r²SCAN", "starting_structure": "a calculated one from the Alexandria database"}, "ground_state": {"method": "r²SCAN", "program": "dft", "energy_above_hull_meV_per_atom": 92, "magnetic_order": "antiferromagnetic"}, "notes_on_the_results": {"notes": ["In the calculated order, spins are opposed in all of the Y2–Y3 pairs at 3.51 Å and in none of the Y1–Y2 pairs at 3.58 Å. An element's sites are numbered as they come in the structure. The real crystal's pattern can be another.", "It isn't an altermagnet, since a translation takes one spin's atoms to the other's, which makes the two spins' bands the same at every k-point. None of the orders that were searched is one."]}}